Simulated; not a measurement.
{"formula": "Fr3Mn2Cl7", "space_group": "I4/mmm", "property": "Bader charges", "method": {"name": "r²SCAN+U+rVV10 (U = 1.7 eV on Mn), with Bader's analysis of the density", "program": "our DFT code", "known_error": "In our tests on over 100 crystals, our DFT code's and VASP's mean charges of an element differed by 0.01 e in the median, and by about 0.3 e at most, in perchlorates, where our DFT code's match a calculation with all the electrons."}, "notes": ["A Bader charge is not an oxidation state: in a salt it's usually smaller, and in an alloy it also counts how the atoms share the space.", "Our own script averages the atoms' charges, and gives any maximum of the density on a bond between two like atoms of a non-metal or metalloid to those atoms.", "The values leave out spin–orbit coupling.", "The remaining notes are on the crystal's structure and ground state.", "Nearly all the compounds of Fr from which the hull is built are copies of like elements' compounds, so a missing competing phase is likelier than usual.", "In our tests on five chlorides and bromides, the gap in r²SCAN with a U was up to 1.5 eV too narrow.", "r²SCAN+U+rVV10 can choose the wrong magnetic order, or give one to a crystal that really has none."], "values": {"mean_charges_e": {"Fr": 0.88, "Mn": 1.47, "Cl": -0.79}, "mean_basin_volumes_Å3": {"Fr": 40.3, "Mn": 11.5, "Cl": 30.2}}, "structure": {"cell": {"a": 5.141, "c": 27.34}, "sites": [["Fr", "2a", 0, 0, 0], ["Fr", "4e", 0, 0, 0.1839], ["Mn", "4e", 0, 0, 0.4055], ["Cl", "2b", 0, 0, 0.5], ["Cl", "4e", 0, 0, 0.3138], ["Cl", "8g", 0, 0.5, 0.0931]], "relaxed_in": "r²SCAN+U+rVV10 (U = 1.7 eV on Mn)", "starting_structure": "a guess, made by putting other elements into another crystal's structure, with its cell estimated from like compounds, by learned potentials and a fit to DFT's volumes"}, "ground_state": {"method": "r²SCAN+U+rVV10", "program": "our DFT code", "energy_above_hull_meV_per_atom": 6, "magnetic_order": "antiferromagnetic"}, "run_times": {"this_property": ["Our DFT code, r²SCAN+U+rVV10 single point with Bader charges (24 atoms, 75 k-points, spin-polarised): 75 s on 16 vCPUs (Intel Xeon)."]}}